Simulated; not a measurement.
{"formula": "La2IrAgZn", "space_group": "P2_1/m", "property": "surface energy and work function", "of": {"face": "(1 0 -1)", "termination": "LaAg, with La at 0.63 Å beneath it as cut"}, "method": {"name": "r²SCAN on a slab", "program": "dft", "known_error": "In our r²SCAN tests, work functions were 0.2 eV too low on average and up to 0.7 (37 faces of 16 crystals), and five elements' mean surface energies within 21% of measurement; compounds' are untested."}, "notes": ["The surface stress is rough: in our test on one face of a metal, it went from 0.8 to 1.9 N/m with the mesh and the thickness.", "The cut breaks 15.4 La–Ag (3.34 to 3.62 Å), 5.1 La–La (3.94 Å) and 5.1 La–Zn (3.61 Å) bonds per nm², for the two new faces together.", "The slab is bare and stoichiometric. A learned potential (PET-OMat) chose its cut and starting positions, from which r²SCAN relaxed it. A reconstruction may have been missed, and no other thickness was tried.", "The values leave out spin–orbit coupling."], "structure": {"cell": {"a": 7.728, "b": 4.34, "c": 7.829, "beta": 109.48}, "sites": [["La", "2e", 0.1309, 0.25, 0.3507], ["La", "2e", 0.2767, 0.25, 0.9573], ["Ir", "2e", 0.8697, 0.25, 0.8926], ["Ag", "2e", 0.6592, 0.25, 0.3405], ["Zn", "2e", 0.5487, 0.25, 0.661]], "relaxed_in": "r²SCAN", "starting_structure": "a calculated one from the Alexandria database", "slab": {"atoms": 20, "thickness_A": 12.7, "surface_cell": {"a": 4.34, "b": 8.98, "gamma": 90.0}}}, "values": {"surface_energy_J_per_m2": 0.68, "work_function_eV": 2.8, "tensile_surface_stress_averaged_over_directions_N_per_m": 0.5, "outer_atoms_move_out_from_slab_middle_A": {"La": 0.01, "Ag": -0.26}}, "ground_state": {"method": "r²SCAN", "program": "dft", "energy_above_hull_meV_per_atom": 35, "magnetic_order": "none"}, "run_times": {"this_property": ["The learned potential PET-OMat, first guess at the structure, which DFT may not use (10 atoms): 7 s on 4 vCPUs (AMD EPYC).", "The learned potential PET-OMat, screening and relaxations of candidate slabs, 3 runs (at most 112 atoms): from 27 s (1 face) to 3.9 min (14 faces) on 16 vCPUs (AMD EPYC), summing to 4.9 min.", "r²SCAN relaxation in a fixed cell, 3 runs (20 atoms, 45 k-points, cell with vacuum): from 24 s (6 steps) to 68 s (5 steps) on 16 vCPUs, summing to 1.9 min.", "r²SCAN single point, 6 runs: from 15 s (10 atoms, 819 k-points) to 85 s (20 atoms, 91 k-points, cell with vacuum) on 16 vCPUs, summing to 3.0 min.", "Together these used 2.6 vCPU-hours.", "These runs were for 3 cuts of its faces together."]}}